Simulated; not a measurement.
{"formula": "CrTa2O6", "space_group": "C2/m", "property": "band gap", "method": {"name": "HSE06, without phonons or spin–orbit coupling, but for the values that name the coupling", "program": "dft", "known_error": "In our tests on 44 magnetic insulators of 3d metals, HSE06 missed the measured gap, mostly an edge of absorption, by 0.7 eV on average, and was usually too wide."}, "notes": ["Whether the gap is direct is judged in the zone of the magnetic cell, which is twice as large as the crystal's primitive cell and folds its bands.", "Excitations within a partly filled d shell can absorb light far below this gap.", "That is with the moments along c, and is only an estimate, since a magnet's band edges may be other states in the two methods.", "The remaining notes are on the crystal's structure and ground state.", "r²SCAN+U can choose the wrong magnetic order, or give one to a crystal that really has none."], "caution": "The crystal's structure or ground state is in some doubt; see the notes after the results.", "values": {"band_gap_eV": 2.85, "gap_type": "indirect", "least_direct_gap_eV": 2.9, "band_gap_with_spin_orbit_eV": 2.83, "sizes_of_the_largest_moments_within_atomic_spheres_μB": {"Cr": 3.15}}, "structure": {"cell": {"a": 9.839, "b": 3.787, "c": 6.642, "beta": 115.02}, "sites": [["Cr", "2a", 0, 0, 0], ["Ta", "4i", 0.1823, 0, 0.6421], ["O", "4i", 0.014, 0, 0.7052], ["O", "4i", 0.3023, 0, 0.431], ["O", "4i", 0.3466, 0, 0.9045]], "relaxed_in": "r²SCAN+U (U = 1 eV on Cr)", "starting_structure": "a calculated one from the Alexandria database"}, "ground_state": {"method": "r²SCAN+U", "program": "dft", "energy_above_hull_meV_per_atom": 72, "band_gap_eV": 1.6, "band_gap_with_spin_orbit_eV": 1.58, "magnetic_order": "antiferromagnetic"}, "notes_on_the_results": {"notes": ["The gap with spin–orbit coupling is HSE06's, less the 0.02 eV that the coupling takes from the gap in r²SCAN+U on this structure.", "The remaining notes are on the crystal's structure and ground state.", "Another structure of this formula, one from the Materials Project in space group P-1, lies 50 meV per atom below the crystal.", "Another structure of this formula, one from the Materials Project in space group P4_2/mnm, lies 46 meV per atom below the crystal.", "The lowest calculated mixture of competing phases rests on the fitted energy of Cr, with which that metal's compounds are usually off by 0.1 eV for each of its atoms, and seldom by over 0.3. Alloys and other metal-rich compounds of Cr are left out in r²SCAN+U, and one of them might lower the mixture."]}, "run_times": {"this_property": ["HSE06 single point with band energies (18 atoms, 54 k-points, bands at 8 k-points, spin-polarised): 57 s on 16 vCPUs (Intel Xeon)."]}}